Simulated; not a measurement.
{"formula": "NiRh2Pt", "space_group": "I-4m2", "property": "relaxed structure and formation energy", "method": {"name": "r²SCAN", "program": "dft", "known_error": "On magnetic metals in our tests, it missed measured formation enthalpies by 0.08 eV per atom and volumes by 2% on average. Its competing phases and elements may have used any of our builds. Put on one zero, their energies agreed within 0.13 meV per atom in nine of ten, but about one magnetic run in fifty ended in another state."}, "notes": ["A learned potential took the relaxation's first steps, and DFT finished it. No distortion of lower symmetry was looked for, except any that an order of spins or orbitals brings, so the crystal may be unstable against one.", "The values with spin–orbit coupling rest on a further run, with no atom moved and the spins started along c. All the others leave it out.", "The hull is built from a list of measured and predicted phases of these elements, in the same method. Most of those were relaxed by a learned potential and then loosely by DFT, which in a few left the potential's cell as it was.", "In our tests the cohesive energies of 22 transition metals missed by 0.4 eV per atom on average, and a compound carries its elements' errors in proportion.", "The states at the Fermi level are averaged over about 0.1 eV.", "A label such as Rh1 counts that element's sites, in the structure's order.", "The formation energy is relative to ferromagnetic fcc Ni, fcc Rh and fcc Pt.", "Our list of phases has no other structure of this formula, so none was compared.", "r²SCAN can give a metal moments that are too large, or that the real one lacks, and can choose the wrong order."], "values": {"formation_energy_eV_per_atom": -0.038, "energy_above_hull_meV_per_atom": 28, "cohesive_energy_eV_per_atom": 5.34, "band_gap_eV": 0.0, "states_at_fermi_level_per_eV_per_atom": 1.23, "unenhanced_sommerfeld_coefficient_mJ_per_K2_per_mol_of_atoms": 2.9, "density_g_per_cm3": 14.17, "volume_Å3_per_atom": 13.46, "magnetic_order": "ferromagnetic", "kind_of_order_is_decided_in_this_method": true, "net_moment_μB_per_formula_unit": 1.68, "formation_energy_with_spin_orbit_eV_per_atom": -0.041, "band_gap_with_spin_orbit_eV": 0.0, "states_at_fermi_level_with_spin_orbit_per_eV_per_atom": 1.24, "dimensions_of_bonding": 3, "is_polar": false, "nearest_neighbours_Å": {"Ni–Pt": 2.67, "Ni–Rh": 2.67, "Rh–Rh": 2.67}, "neighbours": {"Ni": "8 Rh at 2.67 Å and 4 Pt at 2.67 Å [cuboctahedron]", "Rh1": "4 Rh at 2.67 Å, 4 Pt at 2.67 Å and 4 Ni at 2.67 Å [cuboctahedron]", "Rh2": "4 Ni at 2.67 Å, 4 Rh at 2.67 Å and 4 Pt at 2.67 Å [cuboctahedron]", "Pt": "4 Ni at 2.67 Å and 8 Rh at 2.67 Å [cuboctahedron]"}, "shortest_distances_of_other_pairs_Å": {"Ni–Ni": 3.78, "Pt–Pt": 3.78}, "lowest_mixture_of_other_formulas": [{"formula": "NiPt", "space_group": "P4/mmm", "share_of_atoms": 0.5, "formation_energy_eV_per_atom": -0.132, "structure_is_from": "the Materials Project"}, {"formula": "Rh", "share_of_atoms": 0.5}], "energy_above_that_mixture_meV_per_atom": 28}, "structure": {"cell": {"a": 3.779, "c": 7.54}, "sites": [["Ni", "2a", 0, 0, 0], ["Rh", "2b", 0, 0, 0.5], ["Rh", "2c", 0, 0.5, 0.25], ["Pt", "2d", 0, 0.5, 0.75]], "relaxed_in": "r²SCAN", "before_relaxation": {"source": "a calculated one from the Alexandria database", "space_group": "I-4m2", "cell": {"a": 3.819, "c": 7.61}, "sites": [["Ni", "2a", 0, 0, 0], ["Rh", "2b", 0, 0, 0.5], ["Rh", "2c", 0, 0.5, 0.25], ["Pt", "2d", 0, 0.5, 0.75]]}}, "run_times": {"relaxation_and_ground_state": ["The learned potential PET-OMat, first guess at the structure, which DFT may not use (4 atoms): 10 s on 4 vCPUs (AMD EPYC).", "r²SCAN single point, 10 runs: from 7 s (4 atoms, 600 k-points, light settings) to 40 s (8 atoms, 300 k-points, spin-polarised, light settings) on 4 vCPUs (AMD EPYC), summing to 3.0 min.", "r²SCAN single point, 5 runs (spin-polarised): from 19 s (16 atoms, 150 k-points, light settings) to 29 s (16 atoms, 256 k-points, light settings) on 16 vCPUs (AMD EPYC), summing to 1.8 min.", "r²SCAN relaxation (4 atoms, 800 k-points, spin-polarised, 5 steps): 24 s on 4 vCPUs (AMD EPYC).", "r²SCAN relaxation, 2 runs (spin-polarised, 4 steps): 14 s (8 atoms, 384 k-points) and 22 s (4 atoms, 3,888 k-points) on 16 vCPUs (AMD EPYC).", "r²SCAN single point with band energies (4 atoms, 3,888 k-points, bands at 301 k-points, spin-polarised): 21 s on 16 vCPUs (AMD EPYC).", "r²SCAN single point with density of states (4 atoms, 15×15×15 k-mesh, spin-polarised): 16 s on 16 vCPUs (AMD EPYC).", "r²SCAN+SOC single point with density of states (4 atoms, 15×15×15 k-mesh): 46 s on 16 vCPUs (AMD EPYC).", "Together these used 75 vCPU-minutes."]}}